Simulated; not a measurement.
{"formula": "Cs2RbI3", "space_group": "P-3m1", "property": "relaxed structure and formation energy", "method": {"name": "r²SCAN+rVV10", "program": "our DFT code"}, "notes": ["A learned potential took the relaxation's first steps, and DFT finished it. No distortion of lower symmetry was looked for, except any that an order of spins or orbitals brings, so the crystal may be unstable against one.", "The values with spin–orbit coupling rest on a further run, with no atom moved. All the others leave it out. In our tests on six compounds, our DFT code and VASP differed by 0.01 eV per atom on average in the coupling's effect on the formation energy.", "The hull is built from a list of measured and predicted phases of these elements, in the same method. Most of those were relaxed by a learned potential and then loosely by DFT, which in a few left the potential's cell as it was.", "A label such as I1 counts that element's sites, in the structure's order.", "The formation energy is relative to bcc Cs, bcc Rb and solid I₂.", "Our list of phases has no other structure of this formula, so none was compared.", "The gap of a halide in r²SCAN+rVV10 is typically 25 to 35% too narrow, by our tests.", "With spin–orbit coupling a gap in r²SCAN+rVV10 is usually too narrow, so it needn't be nearer the real one than the gap without."], "values": {"formation_energy_eV_per_atom": -1.743, "energy_above_hull_meV_per_atom": 29, "cohesive_energy_eV_per_atom": 2.87, "band_gap_eV": 4.42, "gap_is_direct": true, "least_direct_gap_eV": 4.42, "density_g_per_cm3": 3.77, "volume_Å3_per_atom": 53.78, "magnetic_order": "none", "formation_energy_with_spin_orbit_eV_per_atom": -1.73, "band_gap_with_spin_orbit_eV": 4.11, "least_direct_gap_with_spin_orbit_eV": 4.11, "dimensions_of_bonding": 3, "is_polar": false, "nearest_neighbours_Å": {"Rb–I": 3.68, "Cs–I": 3.82}, "neighbours": {"Cs": "6 I (3 at 3.82 and 3 at 3.83 Å) [CsI₆ octahedron]", "Rb": "6 I at 3.68 Å [RbI₆ octahedron]", "I1": "6 Cs at 3.82 Å", "I2": "3 Rb at 3.68 Å and 3 Cs at 3.83 Å"}, "lowest_mixture_of_other_formulas": [{"formula": "CsI", "space_group": "Pm-3m", "share_of_atoms": 0.667, "formation_energy_eV_per_atom": -1.802, "structure_is_from": "the Materials Project"}, {"formula": "RbI", "space_group": "Fm-3m", "share_of_atoms": 0.333, "formation_energy_eV_per_atom": -1.71, "structure_is_from": "the Materials Project"}], "energy_above_that_mixture_meV_per_atom": 29}, "structure": {"cell": {"a": 5.327, "c": 13.129}, "sites": [["Cs", "2d", "1/3", "2/3", 0.3269], ["Rb", "1a", 0, 0, 0], ["I", "1b", 0, 0, 0.5], ["I", "2d", "1/3", "2/3", 0.8465]], "relaxed_in": "r²SCAN+rVV10", "before_relaxation": {"source": "a calculated one from the Open Quantum Materials Database", "space_group": "P-3m1", "cell": {"a": 5.463, "c": 13.309}, "sites": [["Cs", "2d", "1/3", "2/3", 0.3288], ["Rb", "1a", 0, 0, 0], ["I", "1b", 0, 0, 0.5], ["I", "2d", "1/3", "2/3", 0.8452]]}}, "notes_on_the_results": {"notes": ["The relaxed crystal is itself among the listed phases, one from OQMD.", "No moments survive from a start with parallel spins.", "The band gap is direct, at Γ."], "on_the_method": {"known_error": "On compounds with a large volume per atom in our tests, it missed measured formation enthalpies by 0.06 eV per atom and volumes by 1.7% on average. Its competing phases and elements may have used any of our builds. Put on one zero, their energies agreed within 0.13 meV per atom in nine of ten, but about one magnetic run in fifty ended in another state."}}, "run_times": {"relaxation_and_ground_state": ["The learned potential PET-MAD, first guess at the structure, which DFT may not use (6 atoms): 11 s on 4 vCPUs (AMD EPYC).", "Our DFT code, r²SCAN+rVV10 single point, 2 runs (6 atoms, 36 k-points): 5 s and 9 s (spin-polarised) on 4 vCPUs (Intel Xeon).", "Our DFT code, r²SCAN+rVV10 relaxation (6 atoms, 36 k-points, 7 steps): 15 s on 4 vCPUs (Intel Xeon).", "Our DFT code, r²SCAN+rVV10 relaxation (6 atoms, 144 k-points, 3 steps): 4 s on 16 vCPUs (AMD EPYC).", "Our DFT code, r²SCAN+rVV10 single point with band energies, 2 runs (6 atoms, 36 k-points): 6 s (bands at 3 k-points) and 13 s (bands at 51 k-points) on 4 vCPUs (Intel Xeon).", "Our DFT code, r²SCAN+rVV10+SOC single point with band energies, 2 runs (6 atoms, 36 k-points): 9 s (bands at 8 k-points) and 11 s (with a search for the band edges over many further k-points) on 16 vCPUs (Intel Xeon).", "Together these used 10 vCPU-minutes."]}}